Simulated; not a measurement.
{"formula": "Y5InAl2", "space_group": "I4/mcm", "property": "magnetic ground state among collinear orders", "method": {"name": "r²SCAN", "program": "dft", "known_error": "On metals with no moment on V to Ni or in an f shell in our tests, it told rightly whether a magnet has a net moment or is an antiferromagnet in 4 of 7, gave moments to 7 of 18 that have no magnetic order, and made weak magnets' moments several times too large. Its competing phases and elements may have used any of our builds. Put on one zero, their energies agreed within 0.13 meV per atom in nine of ten, but about one magnetic run in fifty ended in another state."}, "notes": ["The moments are spins alone, and a site's is that within a sphere whose radius is about 0.4 of its atom's shortest bond.", "A label such as Y1 counts that element's sites, in the structure's order.", "The polarisation is averaged over about 0.1 eV."], "caution": "Some of these results are doubtful; see the notes after them.", "structure": {"cell": {"a": 7.887, "c": 14.349}, "sites": [["Y", "4c", 0, 0, 0], ["Y", "16l", 0.1681, 0.6681, 0.145], ["In", "4a", 0, 0, 0.25], ["Al", "8h", 0.3787, 0.8787, 0]], "relaxed_in": "r²SCAN", "starting_structure": "a calculated one from the Alexandria database"}, "values": {"magnetic_order": "ferromagnetic", "kind_of_order_is_decided_in_this_method": false, "net_moment_μB_per_formula_unit": 1.33, "magnetisation_T": 0.07, "site_moments_μB": {"Y1": 0.04, "Y2": 0.11}, "spin_polarisation_at_fermi_level_percent": 14, "list_of_orders": [{"order": "parallel spins", "energy_meV_per_magnetic_atom": 0}, {"order": "no moments", "energy_meV_per_magnetic_atom": 10.6}]}, "ground_state": {"method": "r²SCAN", "program": "dft", "energy_above_hull_meV_per_atom": 0}, "notes_on_the_results": {"notes": ["A rougher run with slight opposed spins ended close enough in energy to parallel spins that those may not be the lowest, so the kind of order isn't decided.", "By their coarse meshes of k-points, the list's energies can be several meV off.", "DFT often gives a metal weak moments that the real one lacks, so this one's may not be real.", "This is the lowest state found from seven collinear starts. The list's distances and energies, per magnetic atom, are from rougher runs with fewer k-points, on the structure relaxed from parallel spins. With the full k-points, and relaxed only where that promised a gain, the best other state lies 10.6 meV per magnetic atom higher. One rougher run, whose opposed spins are slight within the atomic spheres, ended 4.8 meV per magnetic atom above parallel spins, and isn't counted among the other states. So parallel spins may lead by less or not at all. The atoms that count as magnetic here are 4/5 of the Y."]}}